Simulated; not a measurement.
{"formula": "Ba2Mn2Sb2O", "space_group": "P6_3/mmc", "property": "altermagnetism and spin splitting", "method": {"name": "r²SCAN+rVV10", "program": "dft", "known_error": "Its classing of a given order agreed with a second analysis for all 137 antiferromagnets in our tests, so it is as sure as the calculated order and structure."}, "notes": ["These values belong to the calculated collinear order, which may well not be the real one, and another order would have others.", "The values leave out spin–orbit coupling.", "The remaining notes are on the crystal's structure and ground state.", "A non-collinear magnetic order, of which none was calculated, may be lower.", "Without a U, the gap in r²SCAN+rVV10 of a compound with moments on an open d shell can be several times too narrow.", "r²SCAN+rVV10 can choose the wrong magnetic order, or give one to a crystal that really has none."], "caution": "The crystal's structure or ground state is in some doubt; see the notes after the results.", "values": {"is_altermagnet": false, "largest_spin_moment_within_a_sphere_μB": 3.67, "best_other_order_less_best_altermagnet_meV_per_magnetic_atom": -44}, "structure": {"cell": {"a": 4.703, "c": 19.81}, "sites": [["Ba", "2a", 0, 0, 0], ["Ba", "2b", 0, 0, 0.25], ["Mn", "4f", "1/3", "2/3", 0.1506], ["Sb", "4f", "1/3", "2/3", 0.6147], ["O", "2c", "1/3", "2/3", 0.25]], "relaxed_in": "r²SCAN+rVV10", "starting_structure": "a measured one from the Crystallography Open Database"}, "ground_state": {"method": "r²SCAN+rVV10", "program": "dft", "energy_above_hull_meV_per_atom": 0, "magnetic_order": "antiferromagnetic"}, "notes_on_the_results": {"notes": ["In the calculated order, spins are opposed in all of the Mn–Mn pairs at 3.94 Å and in 2/3 at 4.70 Å. The real crystal's pattern can be another.", "It isn't an altermagnet, since a translation takes one spin's atoms to the other's, which makes the two spins' bands the same at every k-point. Of the orders that were searched, the best altermagnet lies 44 meV per Mn higher. That compares the best order of each sort on the structure and k-points of the search's rougher runs, and so leaves out what each gains by relaxing.", "The remaining notes are on the crystal's structure and ground state.", "In its magnetic order, a distortion strains the crystal by up to 0.4% and shifts atoms by up to 0.02 Å, which is averaged out in the structure that is given."]}}